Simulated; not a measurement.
{"formula": "Tl2MnBr5", "space_group": "Cm", "property": "refractive index and optical absorption", "method": {"name": "r²SCAN+U+rVV10 by independent particles, moved to HSE06's gap, without excitons, local fields, phonons or spin–orbit coupling", "program": "dft", "known_error": "We have no test on magnets, and in our tests on 54 other crystals with direct gaps over 1.2 eV, it missed the refractive index measured below the gap by 3% on average."}, "notes": ["In a magnet one shift for all transitions is crude, and those within an ion's own shell, which colour many such crystals, are missing. If p, d or f levels of Tl form a band edge, spin–orbit coupling mixes them, which can brighten a weak or forbidden transition, though not one that parity forbids.", "HSE06 can hold up moments and open a false gap in a compound that is really a metal, as many with one d electron or a mixed valence are.", "The onsets share the error of HSE06's gap. In our tests on 44 magnetic insulators of 3d metals, HSE06 missed the measured gap, mostly an edge of absorption, by 0.7 eV on average, and was usually too wide.", "The remaining notes are on the crystal's structure and ground state.", "In our tests on five chlorides and bromides, the gap in r²SCAN with a U was up to 1.5 eV too narrow.", "r²SCAN+U+rVV10 can choose the wrong magnetic order, or give one to a crystal that really has none."], "structure": {"cell": {"a": 11.669, "b": 7.47, "c": 7.697, "beta": 128.66}, "sites": [["Tl", "2a", 0, 0, 0], ["Tl", "2a", 0.4981, 0, 0.4499], ["Mn", "2a", 0.2217, 0, 0.6822], ["Br", "2a", 0.9509, 0, 0.3828], ["Br", "4b", 0.2413, 0.2307, 0.9299], ["Br", "4b", 0.2826, 0.232, 0.5215]], "relaxed_in": "r²SCAN+U+rVV10 (U = 1.7 eV on Mn)", "starting_structure": "a calculated one from the Open Quantum Materials Database"}, "values": {"refractive_index_at_long_wavelengths": 2.48, "electronic_permittivity": 6.16, "refractive_index_at_589_nm": 1.67, "refractive_index_at_589_nm_by_polarisation": {"along b": 1.54, "along c": 1.68, "perpendicular to the bc plane": 1.88}, "birefringence_at_long_wavelengths": 0.514, "birefringence_at_589_nm": 0.331, "abbe_number": null, "onset_of_direct_absorption_at_1_per_μm_eV": 1.33, "onset_above_band_gap_eV": 0.15, "onset_of_direct_absorption_at_10_per_μm_eV": 1.37, "direct_absorption_at_589_nm_per_μm": 15, "efficiency_of_an_ideal_solar_cell_0.5_μm_thick_by_direct_absorption_percent": 28.2}, "ground_state": {"method": "r²SCAN+U+rVV10", "program": "dft", "energy_above_hull_meV_per_atom": 93, "magnetic_order": "ferromagnetic"}, "notes_on_the_results": {"notes": ["Every transition is moved up by 0.55 eV, which makes the least direct gap 1.33 eV, as in HSE06. The band gap in HSE06 is 1.18 eV, and without phonons nothing is absorbed between the two.", "The transition across r²SCAN+U+rVV10's least direct gap, at Γ, is weak: its Kane energy 2|p|²/m is 0.07 eV, as a mean over polarisations. The first transition at that point whose mean Kane energy is 1 eV or more lies 0.23 eV higher. But absorption is strong just above that gap, so the transition across the least direct gap doesn't describe the edge.", "The polarisations' onsets lie close together: their spread, from where one reaches 1 per μm to where all do, is 0.03 eV.", "Up to 8 eV, the mean ε₂, smoothed by 0.1 eV, has peaks of 8.5 at 1.5 eV and 6.3 at 6.3 eV.", "Light of 589 nm lies above the direct gap, so the index there is the real part of a complex one, which we haven't tested and which can change fast with the wavelength. The mean index doesn't rise from 656 nm to 486, where it is 1.79 and 1.54, so it has no Abbe number.", "Sunlight (AM1.5G) offers 40.9 mA/cm² above the band gap of 1.18 eV, of which a film 500 nm thick on a mirror, with no reflection at its front, absorbs 34.6 by direct transitions. With only the radiative loss of a perfect absorber with that gap, a film's efficiency would be 28.2%.", "The remaining notes are on the crystal's structure and ground state.", "The crystal's relaxation began in space group I4mm with 8 atoms in the primitive cell, and didn't keep that symmetry."]}, "run_times": {"this_property": ["HSE06 single point with band energies (8 atoms, 3×3×3 k-mesh, bands at 8 k-points, spin-polarised): 55 s on 16 vCPUs (Intel Xeon).", "r²SCAN+U+rVV10 single point with independent-particle optics (8 atoms, 144 k-points, 72-point k-mesh for the optics, 91 bands, k·p interpolation between the k-points, spin-polarised): 40 s on 16 vCPUs (Intel Xeon).", "r²SCAN+U+rVV10 single point with independent-particle optics (8 atoms, 144 k-points, 1 k-point for the optics, 19 empty bands, spin-polarised): 52 s on 16 vCPUs (Intel Xeon).", "Together these used 39 vCPU-minutes."]}}